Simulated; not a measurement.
{"series": "Core levels after adsorption of EtSH on fluorinated crystalline oxides", "what_changes": "the oxide", "about": "These values are gathered from the members' own records, and the series may have further members that aren't given here. A pair of members is compared in the methods that have both. The methods disagree on it if two put it in opposite orders, each by more than any stated margin, and it's otherwise too close to tell if one is within that margin. Signs are counted likewise. A percentage is null where the mean size is within the margin. Agreement between methods doesn't show that they're right.", "quantities": [{"quantity": "S 2p3/2 binding energy from the clean face's vacuum level, in eV", "methods_and_checks": ["Plane-wave PAW DFT in VASP 6.6.1, as the difference of total energies with and without a core hole, corrected on a surface for the hole's periodic images. Each functional takes the same structure, which r²SCAN+rVV10 in our DFT code relaxed, mostly from a learned potential's proposal. Each element's binding energies are tied to one measured line, so the functionals' agreement on their size shows little, and it's their changes between members that test them. The runs have a frozen core, and on our test molecules r²SCAN's 2p shifts of Al, Si, P and S were on average 6 to 7% larger than all-electron PySCF's, by up to 0.6 eV, and some metals' were off by as large a share or more. A small shift whose initial- and final-state parts nearly cancel can be off by a larger one. A member with unlike atoms of an element gives the sort that its note names. Unless the quantity names an element, that atom can be of another element from one member to the next, as the one that binds comes first. Outside metals each face has its own zero, its vacuum level, so a change of binding energy between faces includes that of their potentials, and spectra wouldn't show it as it stands. Members can differ in their site and coverage, and their own records have the known errors."], "members": [{"member": "fluorinated wurtzite ZnO(10-10), with 11.9 F per nm²", "note": "2p3/2 of S in EtSH, bonded to H and C, and to Zn of the surface; its sort is unchecked against measurements", "r²SCAN": 170.85, "HSE06": 171.0, "PBEsol": 170.73}, {"member": "fluorinated monoclinic HfO₂(-111), with 18.3 F per nm²", "note": "2p3/2 of S in EtSH, bonded to H and C, and to Hf of the surface; its sort is unchecked against measurements", "r²SCAN": 169.81, "HSE06": 169.88, "PBEsol": 169.78}], "agreement": {"margin": 0.1, "all methods": {"on_each_member's_sign": {"agree": 2, "disagree": 0}, "on_each_pair's_order": {"agree": 1, "disagree": 0}}, "HSE06 against r²SCAN": {"on_each_member's_sign": {"agree": 2, "disagree": 0}, "on_each_pair's_order": {"agree": 1, "disagree": 0}, "mean_difference": 0.11, "mean_absolute_difference_as_percent_of_the_mean_size": 0.1, "mean_absolute_difference_in_changes_between_members_as_percent_of_their_mean_size": 7.7}, "PBEsol against r²SCAN": {"on_each_member's_sign": {"agree": 2, "disagree": 0}, "on_each_pair's_order": {"agree": 1, "disagree": 0}, "mean_difference": -0.075, "mean_absolute_difference_as_percent_of_the_mean_size": 0.0, "mean_absolute_difference_in_changes_between_members_as_percent_of_their_mean_size": 8.7}}}, {"quantity": "shift from free EtSH's S bonded to H and C, in eV", "methods_and_checks": ["Plane-wave PAW DFT in VASP 6.6.1, as the difference of total energies with and without a core hole, corrected on a surface for the hole's periodic images. Each functional takes the same structure, which r²SCAN+rVV10 in our DFT code relaxed, mostly from a learned potential's proposal. Each element's binding energies are tied to one measured line, so the functionals' agreement on their size shows little, and it's their changes between members that test them. The runs have a frozen core, and on our test molecules r²SCAN's 2p shifts of Al, Si, P and S were on average 6 to 7% larger than all-electron PySCF's, by up to 0.6 eV, and some metals' were off by as large a share or more. A small shift whose initial- and final-state parts nearly cancel can be off by a larger one. A member with unlike atoms of an element gives the sort that its note names. Unless the quantity names an element, that atom can be of another element from one member to the next, as the one that binds comes first. Outside metals each face has its own zero, its vacuum level, so a change of binding energy between faces includes that of their potentials, and spectra wouldn't show it as it stands. Members can differ in their site and coverage, and their own records have the known errors."], "members": [{"member": "fluorinated wurtzite ZnO(10-10), with 11.9 F per nm²", "note": "2p3/2 of S in EtSH, bonded to H and C, and to Zn of the surface; counted from free EtSH's S bonded to H and C; its sort is unchecked against measurements", "r²SCAN": 1.68, "HSE06": 1.81, "PBEsol": 1.51}, {"member": "fluorinated monoclinic HfO₂(-111), with 18.3 F per nm²", "note": "2p3/2 of S in EtSH, bonded to H and C, and to Hf of the surface; counted from free EtSH's S bonded to H and C; its sort is unchecked against measurements", "r²SCAN": 0.64, "HSE06": 0.69, "PBEsol": 0.56}], "agreement": {"margin": 0.1, "all methods": {"on_each_member's_sign": {"agree": 2, "disagree": 0}, "on_each_pair's_order": {"agree": 1, "disagree": 0}}, "HSE06 against r²SCAN": {"on_each_member's_sign": {"agree": 2, "disagree": 0}, "on_each_pair's_order": {"agree": 1, "disagree": 0}, "mean_difference": 0.09, "mean_absolute_difference_as_percent_of_the_mean_size": 7.8, "mean_absolute_difference_in_changes_between_members_as_percent_of_their_mean_size": 7.7}, "PBEsol against r²SCAN": {"on_each_member's_sign": {"agree": 2, "disagree": 0}, "on_each_pair's_order": {"agree": 1, "disagree": 0}, "mean_difference": -0.125, "mean_absolute_difference_as_percent_of_the_mean_size": 10.8, "mean_absolute_difference_in_changes_between_members_as_percent_of_their_mean_size": 8.7}}}, {"quantity": "C 1s binding energy from the clean face's vacuum level, in eV", "methods_and_checks": ["Plane-wave PAW DFT in VASP 6.6.1, as the difference of total energies with and without a core hole, corrected on a surface for the hole's periodic images. Each functional takes the same structure, which r²SCAN+rVV10 in our DFT code relaxed, mostly from a learned potential's proposal. Each element's binding energies are tied to one measured line, so the functionals' agreement on their size shows little, and it's their changes between members that test them. The runs have a frozen core, and on our test molecules r²SCAN's 2p shifts of Al, Si, P and S were on average 6 to 7% larger than all-electron PySCF's, by up to 0.6 eV, and some metals' were off by as large a share or more. A small shift whose initial- and final-state parts nearly cancel can be off by a larger one. A member with unlike atoms of an element gives the sort that its note names. Unless the quantity names an element, that atom can be of another element from one member to the next, as the one that binds comes first. Outside metals each face has its own zero, its vacuum level, so a change of binding energy between faces includes that of their potentials, and spectra wouldn't show it as it stands. Members can differ in their site and coverage, and their own records have the known errors."], "members": [{"member": "fluorinated wurtzite ZnO(10-10), with 11.9 F per nm²", "note": "1s of C in EtSH, bonded to 2 H, C and S; its sort is unchecked against measurements", "r²SCAN": 292.34, "HSE06": 292.49, "PBEsol": 292.22}, {"member": "fluorinated monoclinic HfO₂(-111), with 18.3 F per nm²", "note": "1s of C in EtSH, bonded to 2 H, C and S; its sort is unchecked against measurements", "r²SCAN": 291.53, "HSE06": 291.58, "PBEsol": 291.49}], "agreement": {"margin": 0.1, "all methods": {"on_each_member's_sign": {"agree": 2, "disagree": 0}, "on_each_pair's_order": {"agree": 1, "disagree": 0}}, "HSE06 against r²SCAN": {"on_each_member's_sign": {"agree": 2, "disagree": 0}, "on_each_pair's_order": {"agree": 1, "disagree": 0}, "mean_difference": 0.1, "mean_absolute_difference_as_percent_of_the_mean_size": 0.0, "mean_absolute_difference_in_changes_between_members_as_percent_of_their_mean_size": 12.3}, "PBEsol against r²SCAN": {"on_each_member's_sign": {"agree": 2, "disagree": 0}, "on_each_pair's_order": {"agree": 1, "disagree": 0}, "mean_difference": -0.08, "mean_absolute_difference_as_percent_of_the_mean_size": 0.0, "mean_absolute_difference_in_changes_between_members_as_percent_of_their_mean_size": 9.9}}}, {"quantity": "shift from free EtSH's C bonded to 2 H, C and S, in eV", "methods_and_checks": ["Plane-wave PAW DFT in VASP 6.6.1, as the difference of total energies with and without a core hole, corrected on a surface for the hole's periodic images. Each functional takes the same structure, which r²SCAN+rVV10 in our DFT code relaxed, mostly from a learned potential's proposal. Each element's binding energies are tied to one measured line, so the functionals' agreement on their size shows little, and it's their changes between members that test them. The runs have a frozen core, and on our test molecules r²SCAN's 2p shifts of Al, Si, P and S were on average 6 to 7% larger than all-electron PySCF's, by up to 0.6 eV, and some metals' were off by as large a share or more. A small shift whose initial- and final-state parts nearly cancel can be off by a larger one. A member with unlike atoms of an element gives the sort that its note names. Unless the quantity names an element, that atom can be of another element from one member to the next, as the one that binds comes first. Outside metals each face has its own zero, its vacuum level, so a change of binding energy between faces includes that of their potentials, and spectra wouldn't show it as it stands. Members can differ in their site and coverage, and their own records have the known errors."], "members": [{"member": "fluorinated wurtzite ZnO(10-10), with 11.9 F per nm²", "note": "1s of C in EtSH, bonded to 2 H, C and S; counted from free EtSH's C bonded to 2 H, C and S; its sort is unchecked against measurements", "r²SCAN": 0.8, "HSE06": 0.94, "PBEsol": 0.63}, {"member": "fluorinated monoclinic HfO₂(-111), with 18.3 F per nm²", "note": "1s of C in EtSH, bonded to 2 H, C and S; counted from free EtSH's C bonded to 2 H, C and S; its sort is unchecked against measurements", "r²SCAN": -0.01, "HSE06": 0.03, "PBEsol": -0.09}], "agreement": {"margin": 0.1, "all methods": {"on_each_member's_sign": {"agree": 1, "disagree": 0, "too_close_to_tell": 1}, "on_each_pair's_order": {"agree": 1, "disagree": 0}}, "HSE06 against r²SCAN": {"on_each_member's_sign": {"agree": 1, "disagree": 0, "too_close_to_tell": 1}, "on_each_pair's_order": {"agree": 1, "disagree": 0}, "mean_difference": 0.09, "mean_absolute_difference_as_percent_of_the_mean_size": 22.2, "mean_absolute_difference_in_changes_between_members_as_percent_of_their_mean_size": 12.3}, "PBEsol against r²SCAN": {"on_each_member's_sign": {"agree": 1, "disagree": 0, "too_close_to_tell": 1}, "on_each_pair's_order": {"agree": 1, "disagree": 0}, "mean_difference": -0.125, "mean_absolute_difference_as_percent_of_the_mean_size": 30.9, "mean_absolute_difference_in_changes_between_members_as_percent_of_their_mean_size": 11.1}}}, {"quantity": "shift from free EtSH's C bonded to 3 H and C, in eV", "methods_and_checks": ["Plane-wave PAW DFT in VASP 6.6.1, as the difference of total energies with and without a core hole, corrected on a surface for the hole's periodic images. Each functional takes the same structure, which r²SCAN+rVV10 in our DFT code relaxed, mostly from a learned potential's proposal. Each element's binding energies are tied to one measured line, so the functionals' agreement on their size shows little, and it's their changes between members that test them. The runs have a frozen core, and on our test molecules r²SCAN's 2p shifts of Al, Si, P and S were on average 6 to 7% larger than all-electron PySCF's, by up to 0.6 eV, and some metals' were off by as large a share or more. A small shift whose initial- and final-state parts nearly cancel can be off by a larger one. A member with unlike atoms of an element gives the sort that its note names. Unless the quantity names an element, that atom can be of another element from one member to the next, as the one that binds comes first. Outside metals each face has its own zero, its vacuum level, so a change of binding energy between faces includes that of their potentials, and spectra wouldn't show it as it stands. Members can differ in their site and coverage, and their own records have the known errors."], "members": [{"member": "fluorinated wurtzite ZnO(10-10), with 11.9 F per nm²", "note": "1s of C in EtSH, bonded to 3 H and C; counted from free EtSH's C bonded to 3 H and C; its sort is unchecked against measurements", "r²SCAN": 0.52, "HSE06": 0.62, "PBEsol": 0.39}, {"member": "fluorinated monoclinic HfO₂(-111), with 18.3 F per nm²", "note": "1s of C in EtSH, bonded to 3 H and C; counted from free EtSH's C bonded to 3 H and C; its sort is unchecked against measurements", "r²SCAN": 0.14, "HSE06": 0.16, "PBEsol": 0.09}], "agreement": {"margin": 0.1, "all methods": {"on_each_member's_sign": {"agree": 1, "disagree": 0, "too_close_to_tell": 1}, "on_each_pair's_order": {"agree": 1, "disagree": 0}}, "HSE06 against r²SCAN": {"on_each_member's_sign": {"agree": 2, "disagree": 0}, "on_each_pair's_order": {"agree": 1, "disagree": 0}, "mean_difference": 0.06, "mean_absolute_difference_as_percent_of_the_mean_size": 18.2, "mean_absolute_difference_in_changes_between_members_as_percent_of_their_mean_size": 21.1}, "PBEsol against r²SCAN": {"on_each_member's_sign": {"agree": 1, "disagree": 0, "too_close_to_tell": 1}, "on_each_pair's_order": {"agree": 1, "disagree": 0}, "mean_difference": -0.09, "mean_absolute_difference_as_percent_of_the_mean_size": 27.3, "mean_absolute_difference_in_changes_between_members_as_percent_of_their_mean_size": 21.1}}}, {"quantity": "shift from the substrate's own line, of a surface atom that the species has changed, in eV", "methods_and_checks": ["Plane-wave PAW DFT in VASP 6.6.1, as the difference of total energies with and without a core hole, corrected on a surface for the hole's periodic images. Each functional takes the same structure, which r²SCAN+rVV10 in our DFT code relaxed, mostly from a learned potential's proposal. Each element's binding energies are tied to one measured line, so the functionals' agreement on their size shows little, and it's their changes between members that test them. The runs have a frozen core, and on our test molecules r²SCAN's 2p shifts of Al, Si, P and S were on average 6 to 7% larger than all-electron PySCF's, by up to 0.6 eV, and some metals' were off by as large a share or more. A small shift whose initial- and final-state parts nearly cancel can be off by a larger one. A member with unlike atoms of an element gives the sort that its note names. Unless the quantity names an element, that atom can be of another element from one member to the next, as the one that binds comes first. Outside metals each face has its own zero, its vacuum level, so a change of binding energy between faces includes that of their potentials, and spectra wouldn't show it as it stands. Members can differ in their site and coverage, and their own records have the known errors."], "members": [{"member": "fluorinated wurtzite ZnO(10-10), with 11.9 F per nm²", "note": "2p3/2 of surface Zn bonded to 2 F and O, and to S of the species; its sort is unchecked against measurements", "r²SCAN": 0.84, "HSE06": 0.85, "PBEsol": 0.83}, {"member": "fluorinated monoclinic HfO₂(-111), with 18.3 F per nm²", "note": "4f7/2 of surface Hf bonded to 3 O and 4 F, and to S of the species; its sort is unchecked against measurements", "r²SCAN": 0.84, "HSE06": 0.88, "PBEsol": 0.81}], "agreement": {"margin": 0.1, "all methods": {"on_each_member's_sign": {"agree": 2, "disagree": 0}, "on_each_pair's_order": {"agree": 0, "disagree": 0, "too_close_to_tell": 1}}, "HSE06 against r²SCAN": {"on_each_member's_sign": {"agree": 2, "disagree": 0}, "on_each_pair's_order": {"agree": 0, "disagree": 0, "too_close_to_tell": 1}, "mean_difference": 0.025, "mean_absolute_difference_as_percent_of_the_mean_size": 3.0, "mean_absolute_difference_in_changes_between_members_as_percent_of_their_mean_size": null}, "PBEsol against r²SCAN": {"on_each_member's_sign": {"agree": 2, "disagree": 0}, "on_each_pair's_order": {"agree": 0, "disagree": 0, "too_close_to_tell": 1}, "mean_difference": -0.02, "mean_absolute_difference_as_percent_of_the_mean_size": 2.4, "mean_absolute_difference_in_changes_between_members_as_percent_of_their_mean_size": null}}}]}